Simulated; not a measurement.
{"formula": "ZrNb3Ga2C2", "space_group": "P3m1", "property": "vacancy", "of": {"defect": "Zr vacancy", "charge": 0}, "method": {"name": "r²SCAN supercell, relaxed in a fixed cell", "program": "dft", "known_error": "In 25 pure metals the vacancy's energy was 0.3 eV from the measured one on average and up to 1.1 eV off; no alloy or metallic compound was checked, and of magnetic compounds only two oxides, whose O vacancies were 0.3 and 0.9 eV too high."}, "notes": ["It is in a supercell of 72 atoms that repeats every 9.5 Å.", "In the compound the chemical potential of Zr is at most its element's, and wherever it is lower, the vacancy costs less by as much."], "structure": {"cell": {"a": 3.178, "c": 13.716}, "sites": [["Zr", "1a", 0, 0, 0], ["Nb", "1a", 0, 0, 0.3253], ["Nb", "1b", "1/3", "2/3", 0.5009], ["Nb", "1b", "1/3", "2/3", 0.8147], ["Ga", "1a", 0, 0, 0.6574], ["Ga", "1b", "1/3", "2/3", 0.1676], ["C", "1c", "2/3", "1/3", 0.4127], ["C", "1c", "2/3", "1/3", 0.9027]], "relaxed_in": "r²SCAN", "starting_structure": "a calculated one from the Open Quantum Materials Database"}, "values": {"formation_energy_with_its_atom_put_in_its_element_eV": 4.22, "the_same_with_no_atom_moved_eV": 4.59, "element_as": "ω-Zr (space group P6/mmm, lower in r²SCAN than its usual form)", "change_of_net_moment_muB": 0.0}, "ground_state": {"method": "r²SCAN", "program": "dft", "energy_above_hull_meV_per_atom": 26, "magnetic_order": "none"}, "notes_on_the_results": {"notes": ["Relaxing moves the nearest atoms: 3 C by 0.05 Å outwards.", "A learned potential (PET-OMat) gave DFT its first guess, and found no other low minimum by pushing the atoms around this vacancy."]}, "run_times": {"this_property": ["The learned potential PET-OMat, relaxations of a supercell with a vacancy (71 atoms, 1 defect position): 41 s on 16 vCPUs (AMD EPYC).", "r²SCAN relaxation in a fixed cell, 2 runs (18 k-points): 39 s (72 atoms, 4 steps) and 2.0 min (71 atoms, 6 steps) on 16 vCPUs (Intel Xeon).", "r²SCAN single point, 5 runs: from 22 s (71 atoms, 18 k-points) to 4.1 min (71 atoms, 144 k-points) on 16 vCPUs, summing to 7.9 min.", "r²SCAN single point (8 atoms, 162 k-points): 9 s on 4 vCPUs (Intel Xeon).", "Together these used 3.0 vCPU-hours.", "Its runs, timed or not, include those on the perfect crystal, but not any shared ones behind its element's energy."]}}